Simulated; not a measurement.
{"formula": "Ag2Ga2Te3S", "space_group": "C2", "property": "Raman spectrum", "method": {"name": "harmonic modes at Γ, from force constants by displacements in r²SCAN+rVV10, and Born charges and Raman tensors by perturbation theory in r²SCAN, with Placzek's formula for a powder's areas at 532 nm and 300 K, off resonance", "program": "The DFT code, with our own scripts for the modes, their symmetries and their areas", "known_error": "In our tests on 40 insulators, half of 110 measured Raman lines were met within 1.4%, and nine in ten within 7%; the line of largest area was the one that is measured strongest in 8 of 10 crystals (whose spectra we took from memory), and no efficiency was set against a measured one."}, "notes": ["Strongest means of largest area. Widths aren't calculated, and a narrow line may stand taller.", "Only a few kinds of bond are examined in naming a mode's motion, so it may also stretch others.", "Stability away from Γ wasn't calculated.", "The values leave out spin–orbit coupling.", "The remaining notes are on the crystal's structure and ground state.", "r²SCAN+rVV10 puts Cu's and Ag's filled d levels too high, so such a compound's gap is typically 0.6 to 1.1 eV too narrow, and can close.", "With spin–orbit coupling a gap in r²SCAN+rVV10 is usually too narrow, so it needn't be nearer the real one than the gap without."], "caution": "Some of these results are doubtful; see the notes after them.", "structure": {"cell": {"a": 12.958, "b": 6.262, "c": 6.096, "beta": 116.7}, "sites": [["Ag", "4c", 0.1103, 0, 0.8224], ["Ga", "4c", 0.1204, 0.469, 0.3841], ["Te", "2a", 0, 0.7094, 0], ["Te", "4c", 0.2462, 0.2209, 0.2574], ["S", "2b", 0, 0.276, 0.5]], "relaxed_in": "r²SCAN+rVV10", "starting_structure": "a calculated one, made by putting other elements into a structure from the Materials Project or the Crystallography Open Database and relaxing it with the learned potential PET-OMat"}, "values": {"lines_allowed_by_symmetry": 21, "strongest_line_cm-1": 175, "strongest_line_percent_of_area": 31, "strongest_line_efficiency_1e-9_per_cm_per_sr": 5100, "total_efficiency_1e-9_per_cm_per_sr": 16000, "lines": [{"frequency_cm-1": 24, "symmetry": "A", "area_percent_of_strongest": null, "kinetic_energy_and_motion": "Ag 63%, Te 29%"}, {"frequency_cm-1": 33, "symmetry": "B", "area_percent_of_strongest": null, "kinetic_energy_and_motion": "Ag 59%, Te 32%"}, {"frequency_cm-1": 55, "symmetry": "B", "area_percent_of_strongest": 10, "kinetic_energy_and_motion": "Ag 47%, Te 29%, Ga 23%"}, {"frequency_cm-1": 55, "symmetry": "A", "area_percent_of_strongest": 7, "kinetic_energy_and_motion": "Ag 72%, Te 19%"}, {"frequency_cm-1": 72, "symmetry": "A", "area_percent_of_strongest": 15, "kinetic_energy_and_motion": "Te 46%, Ga 27%, Ag 26%"}, {"frequency_cm-1": 74, "symmetry": "B", "area_percent_of_strongest": "<1", "kinetic_energy_and_motion": "Ga 40%, Te 27%, Ag 27%"}, {"frequency_cm-1": 109, "symmetry": "B", "area_percent_of_strongest": 9, "kinetic_energy_and_motion": "Ag 49%, Te 35%, Ga 15%"}, {"frequency_cm-1": 115, "symmetry": "A", "area_percent_of_strongest": 6, "kinetic_energy_and_motion": "Te 42%, Ag 42%, Ga 15%"}, {"frequency_cm-1": 125, "symmetry": "B", "area_percent_of_strongest": 9, "kinetic_energy_and_motion": "Te 65%, Ag 30%"}, {"frequency_cm-1": 132, "symmetry": "A", "area_percent_of_strongest": 69, "kinetic_energy_and_motion": "Te 72%, Ag 22%"}, {"frequency_cm-1": 136, "symmetry": "B", "area_percent_of_strongest": 13, "kinetic_energy_and_motion": "Te 76%, Ag 22%"}, {"frequency_cm-1": 138, "symmetry": "A", "area_percent_of_strongest": 37, "kinetic_energy_and_motion": "Te 61%, Ag 37%"}, {"frequency_cm-1": 165, "symmetry": "B", "area_percent_of_strongest": 1, "kinetic_energy_and_motion": "Te 69%, Ga 25%"}, {"frequency_cm-1": 175, "symmetry": "A", "area_percent_of_strongest": 100, "kinetic_energy_and_motion": "Ga 59%, Te 18%, S 15%"}, {"frequency_cm-1": 198, "symmetry": "B", "area_percent_of_strongest": 2, "kinetic_energy_and_motion": "Ga 58%, Te 40%"}, {"frequency_cm-1": 205, "symmetry": "A", "area_percent_of_strongest": "<1", "kinetic_energy_and_motion": "Ga 72%, Te 28%"}, {"frequency_cm-1": 208, "symmetry": "A", "area_percent_of_strongest": 2, "kinetic_energy_and_motion": "Ga 67%, Te 33%"}, {"frequency_cm-1": 214, "symmetry": "B", "area_percent_of_strongest": 2, "kinetic_energy_and_motion": "Ga 76%, Te 24%"}, {"frequency_cm-1": 225, "symmetry": "B", "area_percent_of_strongest": 17, "kinetic_energy_and_motion": "S 87%"}, {"frequency_cm-1": 298, "symmetry": "A", "area_percent_of_strongest": 20, "kinetic_energy_and_motion": "S 76%, Ga 22%; stretches Ga–S"}, {"frequency_cm-1": 321, "symmetry": "B", "area_percent_of_strongest": "<1", "kinetic_energy_and_motion": "S 83%, Ga 17%; stretches Ga–S"}], "optical_modes_by_where_symmetry_allows_them": {"Raman and infrared": "10A + 11B"}, "mean_electronic_permittivity": 8.99}, "ground_state": {"method": "r²SCAN+rVV10", "program": "dft", "energy_above_hull_meV_per_atom": 20, "magnetic_order": "none"}, "notes_on_the_results": {"notes": ["Its lines under 50 cm⁻¹ aren't counted among the strongest, in the shares or in the efficiencies. They lie close to the laser's own line, and their areas go nearly as the inverse square of an unsure frequency. As calculated, and in percent of the strongest line above 50 cm⁻¹, those areas are 4 at 24 and 7 at 33 cm⁻¹.", "The line at 132 cm⁻¹ is 69% as strong as the strongest, so the calculation's error could make them change places.", "In the vibration at 175 cm⁻¹, with the largest move of an atom taken as 0.1 Å, the first-order changes of length include +0.04 Å for Ga–S (2.32 Å long), +0.10 Å for Ag–S (2.52 Å long), −0.06 to −0.04 Å for Ga–Te (2.61 to 2.63 Å long) and −0.01 to +0.02 Å for Ag–Te (2.75 to 2.81 Å long, and changing most at 2.81).", "With a least direct gap of only 0.94 eV in r²SCAN+rVV10, the Raman strengths are rough, and in our test a gap of 1.2 eV gave ZnO the wrong strongest line. They grow fast as a gap narrows, so any error in the gap shows in them, and a laser of 2.33 eV that is near the real gap, or above it, gives other strengths, by resonance.", "Polar modes are given at their transverse frequencies, with only the Raman area that is scattered within about 15 cm⁻¹ of those. Their longitudinal and oblique waves scatter at other frequencies, up to 343 cm⁻¹, and are left out of the lines, the total and the shares."]}, "run_times": {"this_property": ["r²SCAN+rVV10 finite-difference Γ-point phonons with their ground state (8 atoms, 120 k-points): 89 s on 16 vCPUs (AMD EPYC).", "r²SCAN DFPT permittivity and Born charges with their ground state (8 atoms, 120 k-points, 7×7×7 k-mesh for the density and further k-points of its own for the field's response): 2.2 min on 16 vCPUs (AMD EPYC).", "r²SCAN DFPT Raman tensors and χ⁽²⁾ with their ground state (8 atoms, 4×4×4 k-mesh, 7×7×7 k-mesh for the density and further k-points of its own for the field's response): 21 min on 16 vCPUs (AMD EPYC).", "Together these used 6.6 vCPU-hours."]}}